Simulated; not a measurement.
{"material": "PtIn₂ on Ge(001)", "family": "metallic compounds on silicon and germanium", "design": {"semiconductor": "Ge", "face": "(001)", "contact": "PtIn2"}, "name": "PtIn₂ on Ge(001)", "semiconductor": "Ge", "semiconductor_face": "(001)", "contact": "PtIn2", "contact_structure": "relaxed from COD 9009697", "contact_space_group": "Fm-3m", "spin": "none, so any magnetic order is left out", "terminating_element": null, "segregated_element": null, "method": "Periodic cells of alternating semiconductor and contact, each with two interfaces and its own orientation of the contact, which takes the strain. The learned potential PET-MAD chose each cell's endings and arrangement. Our DFT code then relaxed all but the semiconductor's middle in r²SCAN (PAW, 480 eV). A barrier joins r²SCAN's Fermi level to the bulk's HSE06 band edges through the electrostatic potential in that middle, with spin–orbit coupling in the valence edge. It and the interface energy are means of the cell's two interfaces. The interface energy is against the bulk semiconductor and the strained contact, whose strain energy is the learned potential's, at the chemical potentials given, and against the pure element for any added atoms. A relaxation has settled once its forces are under 0.12 eV/Å and the next step promises under 0.03 eV, or once they are under 0.35 eV/Å and two steps have gained under 0.03 eV.", "check_against_measurements": {"summary": "This method failed its comparison with measurements on such contacts. Against published barriers of 12 compound contacts on Si and Ge, half of them sputtered nitrides and most with one reading, it was 0.30 eV off (root mean square). The difference between two contacts was 0.36 eV off, which is worse than the 0.26 eV of predicting none, and had the right sign in only 7 of 18 pairs that differ by 0.2 eV or more. Three of the nitrides, including the worst miss, had an amorphous layer at the interface, which the calculation lacks, but it fails without them too. SiGe and interface energies are unchecked. So these values are this method's, and aren't known to be a real contact's.", "properties": {}}, "known_limit": "In the comparison with measurements, six of the seven contacts on Ge whose electron barriers were calculated under 0.35 eV measure 0.49 to 0.60 eV. So a low calculated electron barrier on Ge, or a high one for holes, is probably not a real contact's.", "notes": ["every interface is clean and at 0 K; the search lets the outer 3 to 4 Å of each crystal mix, which for a reactive metal can take up most or all of the contact, as that may be only 11 Å thick", "the search is short and can miss the lowest arrangement, and the barriers have no image lowering or band bending", "the k-mesh is shifted to leave out the zone's centre, so states at a band's very edge aren't sampled; a negative barrier means that the Fermi level lies in the band, and its size is rough", "VASP supplied the band edges' small steps from the k-mesh to the true extrema, and the spin–orbit shift"], "caution": "Some of these results are doubtful; see the notes after them.", "electron_barrier_eV": 0.72, "hole_barrier_eV": -0.06, "hse06_band_gap_eV": 0.65, "interface_energy_J_per_m2": 0.81, "values_are": "means over the cells", "cells_without_a_result": 0, "barrier_standard_error_eV": 0.1, "barrier_standard_error_is": "from the 0.14 eV by which such a contact's cells usually scatter", "chemical_potentials_against_the_elements_eV": {"Ge": 0.0, "Pt": -0.91, "In": -0.46}, "cells": [{"contact_face": "(111)", "contact_strains_percent": [6.3, 2.3], "area_angstrom2": 96.6, "formula": "Ge100In35Pt21", "electron_barrier_eV": 0.66, "hole_barrier_eV": -0.01, "interface_energy_J_per_m2": 0.68, "rough_electron_barriers_at_the_semiconductors_upper_and_lower_faces_from_the_field_in_its_middle_eV": [0.72, 0.6], "k_mesh": [4, 2, 1], "largest_force_eV_per_angstrom": 0.05, "relaxation_settled": true, "thickest_mixed_layer_angstrom": 0.3, "contact_atoms": 56, "contact_atoms_over_3.6_angstrom_from_the_semiconductors": 35, "structure_from_the_learned_potential": {"lattice_angstrom": [[-8.027, 0.0, 0.0], [-4.013, -12.04, 0.0], [-3.063, -4.434, 36.707]], "species": ["In", "In", "In", "In", "In", "Pt", "Pt", "Pt", "Pt", "Pt", "In", "In", "In", "In", "In", "Ge", "Ge", "Ge", "Ge", "Ge", "Ge", "Ge", "Ge", "Ge", "Ge", "Ge", "Ge", "Ge", "Ge", "Ge", "Ge", "Ge", "Ge", "Ge", "Ge", "Ge", "Ge", "Ge", "Ge", "Ge", "Ge", "Ge", "Ge", "Ge", "Ge", "Ge", "Ge", "Ge", "Ge", "Ge", "Ge", "Ge", "Ge", "Ge", "Ge", "Ge", "Ge", "Ge", "Ge", "Ge", "Ge", "Ge", "Ge", "Ge", "Ge", "Ge", "Ge", "Ge", "Ge", "Ge", "Ge", "Ge", "Ge", "Ge", "Ge", "Ge", "Ge", "Ge", "Ge", "Ge", "Ge", "Ge", "Ge", "Ge", "Ge", "Ge", "Ge", "Ge", "Ge", "Ge", "Ge", "Ge", "Ge", "Ge", "Ge", "Ge", "Ge", "Ge", "Ge", "Ge", "Ge", "Ge", "Ge", "Ge", "Ge", "Ge", "Ge", "Ge", "Ge", "Ge", "Ge", "Ge", "Ge", "Pt", "Ge", "Ge", "Pt", "Pt", "Pt", "Pt", "Pt", "In", "In", "In", "In", "In", "In", "In", "In", "In", "In", "Pt", "Pt", "Pt", "Pt", "Pt", "In", "In", "In", "In", "In", "In", "In", "In", "In", "In", "Pt", "Pt", "Pt", "Pt", "Pt", "In", "In", "In", "In", "In"], "cartesian_positions_angstrom": [[-5.49, -2.445, -14.781], [-9.501, -9.575, -14.778], [-5.621, -12.026, -14.726], [-5.544, -7.148, -14.71], [-9.561, -4.866, -14.724], [-8.234, -2.303, -13.821], [-4.22, -9.721, -13.813], [-8.251, -7.202, -13.817], [-4.239, -4.813, -13.817], [-4.159, 0.006, -13.664], [-6.812, 0.009, -13.567], [-2.833, -2.545, -13.231], [-6.85, -9.474, -13.226], [-2.861, -7.478, -13.09], [-6.886, -4.546, -13.094], [-8.028, -6.334, -11.488], [-4.019, -5.693, -11.495], [-8.097, -1.396, -11.419], [-4.085, -10.627, -11.415], [-4.061, -1.24, -11.206], [-8.072, -10.782, -11.201], [-6.004, -6.106, -10.08], [-1.993, -5.917, -10.083], [-6.108, -1.911, -9.994], [-10.122, -10.114, -9.991], [-6.009, -10.181, -9.903], [-1.997, -1.842, -9.91], [-6.031, -4.026, -8.663], [-10.045, -7.996, -8.663], [-1.972, -3.949, -8.598], [-5.984, -8.072, -8.594], [-6.057, 0.007, -8.435], [-1.976, 0.006, -8.332], [-4.016, -4.004, -7.186], [-8.03, -8.029, -7.186], [-8.002, -4.0, -7.149], [-3.988, -8.033, -7.147], [-8.05, -12.036, -7.038], [0.024, 0.003, -6.975], [-8.025, -6.024, -5.717], [-8.018, -2.036, -5.654], [-4.012, -6.01, -5.716], [-4.021, -2.03, -5.682], [-8.034, -10.003, -5.682], [-4.004, -9.998, -5.653], [-6.02, -10.033, -4.257], [-6.02, -6.02, -4.257], [-10.033, -10.033, -4.257], [-2.007, -6.02, -4.257], [-2.007, -2.007, -4.257], [-6.02, -2.007, -4.257], [-6.02, -8.027, -2.838], [-6.02, -4.013, -2.838], [-10.033, -8.027, -2.838], [-2.007, -4.013, -2.838], [-2.007, 0.0, -2.838], [-6.02, 0.0, -2.838], [-4.013, -12.04, -1.419], [-4.013, -8.027, -1.419], [-8.027, -12.04, -1.419], [-8.027, -8.027, -1.419], [-8.027, -4.013, -1.419], [-4.013, -4.013, -1.419], [-4.013, -10.033, 0.0], [-4.013, -6.02, 0.0], [-8.027, -10.033, 0.0], [-8.027, -6.02, 0.0], [-8.027, -2.007, 0.0], [-4.013, -2.007, 0.0], [-6.02, -2.007, 1.419], [-10.033, -10.033, 1.419], [-2.007, -2.007, 1.419], [-6.02, -10.033, 1.419], [-6.02, -6.02, 1.419], [-2.007, -6.02, 1.419], [-6.02, 0.0, 2.838], [-10.033, -8.027, 2.838], [-2.007, 0.0, 2.838], [-6.02, -8.027, 2.838], [-6.02, -4.013, 2.838], [-2.007, -4.013, 2.838], [-4.013, -4.013, 4.257], [-8.027, -12.04, 4.257], [-8.027, -4.013, 4.257], [-4.013, -12.04, 4.257], [-4.013, -8.027, 4.257], [-8.027, -8.027, 4.257], [-3.979, -2.007, 5.664], [-8.017, -10.032, 5.719], [-8.063, -2.007, 5.593], [-4.035, -10.038, 5.714], [-4.003, -6.022, 5.718], [-8.048, -6.016, 5.714], [-6.071, -2.01, 6.93], [-1.948, -2.01, 7.088], [-10.044, -10.098, 7.14], [-6.03, -5.96, 7.138], [-6.024, -9.954, 7.211], [-10.037, -6.104, 7.211], [-6.072, -3.878, 8.467], [-6.073, -0.144, 8.466], [-1.98, -4.015, 8.565], [-5.994, -12.046, 8.564], [-10.007, -8.18, 8.657], [-5.992, -7.879, 8.656], [-4.026, -0.718, 9.751], [-4.025, -3.306, 9.753], [-8.002, -3.776, 10.023], [-8.003, -0.248, 10.022], [-7.966, -8.233, 10.123], [-3.953, -7.832, 10.126], [-4.802, -9.788, 11.375], [-8.812, -6.278, 11.379], [-8.553, -2.01, 11.57], [-8.676, -11.569, 11.833], [-4.663, -4.494, 11.837], [-3.575, -2.013, 12.138], [-7.196, -9.566, 12.107], [-3.181, -6.495, 12.108], [-7.158, -4.659, 12.263], [-11.17, -11.401, 12.261], [-5.964, -7.09, 12.92], [-9.979, -8.974, 12.92], [-6.222, -2.01, 12.997], [-5.887, -12.002, 13.028], [-1.871, -4.062, 13.031], [-7.274, -9.322, 14.848], [-3.261, -6.738, 14.85], [-3.39, -2.011, 14.923], [-7.254, -4.477, 14.976], [-11.272, -11.591, 14.974], [-9.958, -9.185, 15.716], [-5.941, -6.886, 15.721], [-1.939, -4.395, 15.766], [-6.025, -2.014, 15.781], [-5.958, -11.672, 15.762], [-4.634, -4.43, 16.541], [-0.663, -2.013, 16.507], [-8.648, -11.63, 16.538], [-4.628, -9.231, 16.5], [-8.642, -6.835, 16.495], [-9.926, -9.224, 18.46], [-5.924, -6.828, 18.465], [-1.92, -4.429, 18.502], [-5.925, -2.013, 18.507], [-5.912, -11.651, 18.491], [-8.608, -11.634, 19.256], [-4.595, -9.239, 19.232], [-8.615, -6.825, 19.221], [-4.612, -4.428, 19.261], [-8.622, -2.035, 19.229], [-3.288, -6.852, 20.125], [-7.293, -4.43, 20.178], [-3.29, -1.991, 20.135], [-11.291, -11.632, 20.114], [-7.277, -9.238, 20.112]]}, "structure_relaxed_in_r2scan": {"lattice_angstrom": [[-8.027, 0.0, 0.0], [-4.013, -12.04, 0.0], [-3.077, -4.44, 36.703]], "species": ["In", "In", "In", "In", "In", "Pt", "Pt", "Pt", "Pt", "Pt", "In", "In", "In", "In", "In", "Ge", "Ge", "Ge", "Ge", "Ge", "Ge", "Ge", "Ge", "Ge", "Ge", "Ge", "Ge", "Ge", "Ge", "Ge", "Ge", "Ge", "Ge", "Ge", "Ge", "Ge", "Ge", "Ge", "Ge", "Ge", "Ge", "Ge", "Ge", "Ge", "Ge", "Ge", "Ge", "Ge", "Ge", "Ge", "Ge", "Ge", "Ge", "Ge", "Ge", "Ge", "Ge", "Ge", "Ge", "Ge", "Ge", "Ge", "Ge", "Ge", "Ge", "Ge", "Ge", "Ge", "Ge", "Ge", "Ge", "Ge", "Ge", "Ge", "Ge", "Ge", "Ge", "Ge", "Ge", "Ge", "Ge", "Ge", "Ge", "Ge", "Ge", "Ge", "Ge", "Ge", "Ge", "Ge", "Ge", "Ge", "Ge", "Ge", "Ge", "Ge", "Ge", "Ge", "Ge", "Ge", "Ge", "Ge", "Ge", "Ge", "Ge", "Ge", "Ge", "Ge", "Ge", "Ge", "Ge", "Ge", "Ge", "Pt", "Ge", "Ge", "Pt", "Pt", "Pt", "Pt", "Pt", "In", "In", "In", "In", "In", "In", "In", "In", "In", "In", "Pt", "Pt", "Pt", "Pt", "Pt", "In", "In", "In", "In", "In", "In", "In", "In", "In", "In", "Pt", "Pt", "Pt", "Pt", "Pt", "In", "In", "In", "In", "In"], "cartesian_positions_angstrom": [[-5.5, -2.452, -14.78], [-9.519, -9.555, -14.774], [-5.616, -12.02, -14.724], [-5.56, -7.125, -14.704], [-9.564, -4.873, -14.711], [-8.223, -2.312, -13.821], [-4.197, -9.718, -13.797], [-8.256, -7.231, -13.796], [-4.243, -4.786, -13.792], [-4.147, 0.012, -13.58], [-6.803, 0.0, -13.58], [-2.804, -2.546, -13.207], [-6.816, -9.476, -13.212], [-2.859, -7.501, -13.029], [-6.872, -4.515, -13.031], [-8.024, -6.343, -11.477], [-4.025, -5.657, -11.475], [-8.106, -1.386, -11.412], [-4.094, -10.643, -11.404], [-4.083, -1.233, -11.187], [-8.095, -10.787, -11.188], [-6.001, -6.126, -10.051], [-1.991, -5.922, -10.058], [-6.133, -1.94, -9.995], [-10.147, -10.103, -9.988], [-6.022, -10.162, -9.912], [-2.008, -1.87, -9.92], [-6.035, -4.037, -8.65], [-10.05, -8.004, -8.651], [-1.982, -3.955, -8.577], [-5.99, -8.083, -8.565], [-6.071, -0.003, -8.455], [-1.998, 0.002, -8.354], [-4.028, -4.008, -7.178], [-8.04, -8.033, -7.177], [-8.004, -3.999, -7.142], [-3.986, -8.041, -7.135], [-8.071, -12.041, -7.051], [0.009, -0.001, -6.991], [-8.027, -6.026, -5.717], [-8.019, -2.035, -5.657], [-4.012, -6.014, -5.716], [-4.022, -2.031, -5.686], [-8.037, -10.01, -5.686], [-4.004, -10.007, -5.655], [-6.02, -10.033, -4.257], [-6.02, -6.02, -4.257], [-10.033, -10.033, -4.257], [-2.007, -6.02, -4.257], [-2.007, -2.007, -4.257], [-6.02, -2.007, -4.257], [-6.02, -8.027, -2.838], [-6.02, -4.013, -2.838], [-10.033, -8.027, -2.838], [-2.007, -4.013, -2.838], [-2.007, 0.0, -2.838], [-6.02, 0.0, -2.838], [-4.013, -12.04, -1.419], [-4.013, -8.027, -1.419], [-8.027, -12.04, -1.419], [-8.027, -8.027, -1.419], [-8.027, -4.013, -1.419], [-4.013, -4.013, -1.419], [-4.013, -10.033, 0.0], [-4.013, -6.02, 0.0], [-8.027, -10.033, 0.0], [-8.027, -6.02, 0.0], [-8.027, -2.007, 0.0], [-4.013, -2.007, 0.0], [-6.02, -2.007, 1.419], [-10.033, -10.033, 1.419], [-2.007, -2.007, 1.419], [-6.02, -10.033, 1.419], [-6.02, -6.02, 1.419], [-2.007, -6.02, 1.419], [-6.02, 0.0, 2.838], [-10.033, -8.027, 2.838], [-2.007, 0.0, 2.838], [-6.02, -8.027, 2.838], [-6.02, -4.013, 2.838], [-2.007, -4.013, 2.838], [-4.013, -4.013, 4.257], [-8.027, -12.04, 4.257], [-8.027, -4.013, 4.257], [-4.013, -12.04, 4.257], [-4.013, -8.027, 4.257], [-8.027, -8.027, 4.257], [-3.979, -2.006, 5.664], [-8.003, -10.031, 5.717], [-8.062, -2.006, 5.597], [-4.029, -10.041, 5.71], [-3.993, -6.024, 5.714], [-8.043, -6.011, 5.708], [-6.068, -2.01, 6.936], [-1.954, -2.005, 7.09], [-10.034, -10.089, 7.123], [-6.022, -5.97, 7.12], [-6.007, -9.96, 7.208], [-10.023, -6.098, 7.201], [-6.062, -3.898, 8.458], [-6.06, -0.124, 8.459], [-1.969, -4.014, 8.56], [-5.975, -12.042, 8.572], [-9.983, -8.171, 8.641], [-5.973, -7.882, 8.643], [-4.014, -0.719, 9.745], [-4.016, -3.31, 9.746], [-7.993, -3.762, 9.996], [-7.98, -0.282, 10.008], [-7.945, -8.226, 10.118], [-3.933, -7.848, 10.114], [-4.816, -9.795, 11.358], [-8.823, -6.244, 11.325], [-8.557, -2.022, 11.578], [-8.703, -11.576, 11.843], [-4.68, -4.481, 11.859], [-3.598, -2.013, 12.115], [-7.2, -9.61, 12.097], [-3.181, -6.459, 12.089], [-7.139, -4.696, 12.235], [-11.17, -11.367, 12.24], [-5.935, -7.118, 12.922], [-9.966, -8.955, 12.913], [-6.242, -2.011, 13.016], [-5.859, -12.038, 13.036], [-1.843, -4.041, 13.03], [-7.283, -9.31, 14.839], [-3.276, -6.742, 14.84], [-3.389, -2.018, 14.899], [-7.241, -4.492, 14.966], [-11.27, -11.592, 14.97], [-9.957, -9.152, 15.692], [-5.935, -6.91, 15.705], [-1.945, -4.41, 15.722], [-6.013, -2.006, 15.772], [-5.971, -11.657, 15.734], [-4.625, -4.42, 16.539], [-0.671, -2.014, 16.509], [-8.64, -11.621, 16.532], [-4.632, -9.254, 16.491], [-8.646, -6.812, 16.507], [-9.941, -9.202, 18.462], [-5.942, -6.828, 18.464], [-1.945, -4.423, 18.478], [-5.944, -2.022, 18.501], [-5.932, -11.659, 18.487], [-8.635, -11.618, 19.255], [-4.605, -9.261, 19.239], [-8.62, -6.798, 19.241], [-4.635, -4.433, 19.267], [-8.636, -2.064, 19.246], [-3.305, -6.863, 20.108], [-7.299, -4.437, 20.211], [-3.304, -1.993, 20.128], [-11.307, -11.653, 20.115], [-7.275, -9.246, 20.125]]}}, {"contact_face": "(100)", "contact_strains_percent": [-0.9, -0.9], "area_angstrom2": 80.5, "formula": "Ge90In40Pt18", "electron_barrier_eV": 0.77, "hole_barrier_eV": -0.12, "interface_energy_J_per_m2": 0.94, "k_mesh": [4, 4, 1], "largest_force_eV_per_angstrom": 0.05, "relaxation_settled": true, "thickest_mixed_layer_angstrom": 0.5, "contact_atoms": 58, "contact_atoms_over_3.6_angstrom_from_the_semiconductors": 40, "structure_from_the_learned_potential": {"lattice_angstrom": [[4.013, 8.027, 0.0], [-8.027, 4.013, 0.0], [-1.019, 5.009, 41.983]], "species": ["In", "In", "In", "In", "In", "In", "In", "In", "Pt", "Pt", "Pt", "Pt", "In", "In", "In", "In", "In", "In", "In", "In", "Ge", "Pt", "Ge", "Ge", "Ge", "Ge", "Ge", "Ge", "Ge", "Ge", "Ge", "Ge", "Ge", "Ge", "Ge", "Ge", "Ge", "Ge", "Ge", "Ge", "Ge", "Ge", "Ge", "Ge", "Ge", "Ge", "Ge", "Ge", "Ge", "Ge", "Ge", "Ge", "Ge", "Ge", "Ge", "Ge", "Ge", "Ge", "Ge", "Ge", "Ge", "Ge", "Ge", "Ge", "Ge", "Ge", "Ge", "Ge", "Ge", "Ge", "Ge", "Ge", "Ge", "Ge", "Ge", "Ge", "Ge", "Ge", "Ge", "Ge", "Ge", "Ge", "Ge", "Ge", "Ge", "Ge", "Ge", "Ge", "Ge", "Ge", "Ge", "Ge", "Ge", "Ge", "Ge", "Ge", "Ge", "Ge", "Ge", "Ge", "Ge", "Ge", "Ge", "Ge", "Ge", "Ge", "Ge", "Ge", "Ge", "Ge", "Pt", "Ge", "In", "In", "In", "In", "In", "In", "In", "In", "Pt", "Pt", "Pt", "Pt", "In", "In", "In", "In", "In", "In", "In", "In", "Pt", "Pt", "Pt", "Pt", "In", "In", "In", "In", "In", "In", "In", "In", "Pt", "Pt", "Pt", "Pt"], "cartesian_positions_angstrom": [[2.773, 5.881, -18.518], [0.77, 1.934, -18.512], [1.71, 8.947, -18.501], [-2.209, 10.942, -18.5], [-4.191, 6.904, -18.436], [-0.251, 4.938, -18.424], [-1.232, 7.938, -18.421], [-3.223, 3.969, -18.404], [3.791, 7.931, -16.965], [1.778, 3.855, -16.855], [-0.285, 10.002, -16.804], [-2.18, 5.968, -16.69], [-1.949, 1.581, -15.49], [2.331, 6.063, -15.399], [-4.068, 7.32, -15.208], [-6.855, 5.691, -15.195], [-2.493, 10.555, -15.2], [-0.408, 4.452, -15.167], [-0.993, 7.883, -15.156], [-3.485, 4.115, -15.143], [2.393, 7.893, -13.481], [-7.231, 4.029, -12.982], [-4.721, 4.046, -12.754], [0.08, 8.0, -12.696], [-4.762, 8.027, -12.694], [0.674, 4.071, -12.687], [-3.967, 10.13, -11.541], [0.172, 1.93, -11.499], [-4.059, 2.06, -11.398], [-4.136, 6.018, -11.354], [0.057, 6.007, -11.285], [-1.938, 2.042, -10.101], [-2.048, 5.993, -10.005], [-2.038, 9.974, -9.96], [2.104, 6.11, -9.934], [-6.04, 6.016, -9.833], [-1.999, 3.992, -8.579], [2.035, 8.12, -8.55], [-2.02, 7.985, -8.535], [-6.035, 3.961, -8.508], [2.035, 4.069, -8.511], [0.011, 8.035, -7.133], [0.002, 4.045, -7.123], [-4.003, 3.982, -7.123], [4.011, 8.044, -7.085], [-4.003, 8.02, -7.079], [0.001, 10.022, -5.681], [-4.012, 5.996, -5.685], [-4.015, 10.04, -5.672], [0.004, 2.034, -5.683], [0.0, 6.038, -5.686], [2.007, 6.02, -4.257], [-2.007, 2.007, -4.257], [-2.007, 6.02, -4.257], [-2.007, 10.033, -4.257], [-6.02, 6.02, -4.257], [2.007, 8.027, -2.838], [-2.007, 4.013, -2.838], [-2.007, 8.027, -2.838], [-6.02, 4.013, -2.838], [-6.02, 8.027, -2.838], [-4.013, 8.027, -1.419], [0.0, 0.0, -1.419], [0.0, 4.013, -1.419], [0.0, 8.027, -1.419], [-4.013, 4.013, -1.419], [-4.013, 10.033, 0.0], [0.0, 2.007, 0.0], [0.0, 6.02, 0.0], [0.0, 10.033, 0.0], [-4.013, 6.02, 0.0], [-2.007, 6.02, 1.419], [-2.007, 10.033, 1.419], [-6.02, 6.02, 1.419], [2.007, 6.02, 1.419], [-2.007, 2.007, 1.419], [-2.007, 8.027, 2.838], [-6.02, 4.013, 2.838], [-6.02, 8.027, 2.838], [2.007, 8.027, 2.838], [-2.007, 4.013, 2.838], [0.0, 4.013, 4.257], [0.0, 8.027, 4.257], [-4.013, 4.013, 4.257], [-4.013, 8.027, 4.257], [0.0, 0.0, 4.257], [-0.008, 6.032, 5.692], [0.002, 10.036, 5.697], [-4.013, 6.002, 5.692], [-4.012, 10.029, 5.666], [-0.012, 2.01, 5.669], [-6.042, 5.956, 7.084], [2.018, 6.065, 7.086], [-2.025, 9.981, 7.111], [-1.996, 2.087, 7.124], [-2.011, 5.991, 7.15], [1.97, 3.998, 8.406], [2.088, 8.105, 8.509], [-6.065, 3.942, 8.536], [-2.064, 7.988, 8.582], [-1.952, 4.038, 8.673], [0.038, 7.997, 9.857], [-4.155, 8.006, 9.927], [-4.074, 4.053, 9.97], [0.154, 3.92, 10.071], [0.028, 0.08, 10.114], [0.656, 6.062, 11.258], [-4.78, 10.016, 11.264], [0.06, 9.99, 11.267], [-4.741, 6.035, 11.33], [0.771, 2.006, 11.555], [-1.645, 1.853, 12.056], [-3.502, 6.106, 13.717], [-1.008, 9.878, 13.727], [-0.427, 6.433, 13.739], [-6.523, 4.515, 13.765], [1.156, 3.666, 13.769], [-4.084, 9.309, 13.777], [2.318, 8.054, 13.975], [-1.964, 3.573, 14.062], [-2.193, 7.962, 15.259], [-4.316, 3.97, 15.379], [1.762, 5.848, 15.429], [-0.237, 1.893, 15.544], [-3.236, 5.963, 16.975], [-1.248, 9.93, 16.989], [-0.266, 6.935, 16.995], [-4.204, 8.899, 17.005], [-6.235, 4.913, 17.071], [-2.318, 2.917, 17.073], [0.752, 3.929, 17.085], [2.755, 7.872, 17.092], [-1.273, 4.927, 18.659], [-5.248, 6.926, 18.666], [0.74, 8.913, 18.663], [-3.242, 10.914, 18.662], [-0.257, 6.921, 20.274], [-4.264, 8.931, 20.279], [-2.254, 2.904, 20.272], [-6.265, 4.913, 20.277], [-3.26, 5.917, 20.279], [0.75, 3.917, 20.277], [-1.249, 9.926, 20.282], [2.766, 7.927, 20.281], [-0.233, 1.888, 21.895], [-4.275, 3.899, 21.895], [1.772, 5.924, 21.893], [-2.277, 7.938, 21.901]]}, "structure_relaxed_in_r2scan": {"lattice_angstrom": [[4.013, 8.027, 0.0], [-8.027, 4.013, 0.0], [-1.015, 4.998, 41.903]], "species": ["In", "In", "In", "In", "In", "In", "In", "In", "Pt", "Pt", "Pt", "Pt", "In", "In", "In", "In", "In", "In", "In", "In", "Ge", "Pt", "Ge", "Ge", "Ge", "Ge", "Ge", "Ge", "Ge", "Ge", "Ge", "Ge", "Ge", "Ge", "Ge", "Ge", "Ge", "Ge", "Ge", "Ge", "Ge", "Ge", "Ge", "Ge", "Ge", "Ge", "Ge", "Ge", "Ge", "Ge", "Ge", "Ge", "Ge", "Ge", "Ge", "Ge", "Ge", "Ge", "Ge", "Ge", "Ge", "Ge", "Ge", "Ge", "Ge", "Ge", "Ge", "Ge", "Ge", "Ge", "Ge", "Ge", "Ge", "Ge", "Ge", "Ge", "Ge", "Ge", "Ge", "Ge", "Ge", "Ge", "Ge", "Ge", "Ge", "Ge", "Ge", "Ge", "Ge", "Ge", "Ge", "Ge", "Ge", "Ge", "Ge", "Ge", "Ge", "Ge", "Ge", "Ge", "Ge", "Ge", "Ge", "Ge", "Ge", "Ge", "Ge", "Ge", "Ge", "Ge", "Pt", "Ge", "In", "In", "In", "In", "In", "In", "In", "In", "Pt", "Pt", "Pt", "Pt", "In", "In", "In", "In", "In", "In", "In", "In", "Pt", "Pt", "Pt", "Pt", "In", "In", "In", "In", "In", "In", "In", "In", "Pt", "Pt", "Pt", "Pt"], "cartesian_positions_angstrom": [[2.78, 5.9, -18.476], [0.749, 1.931, -18.459], [1.72, 8.947, -18.439], [-2.214, 10.938, -18.445], [-4.194, 6.899, -18.387], [-0.271, 4.964, -18.377], [-1.25, 7.941, -18.364], [-3.218, 3.978, -18.349], [3.8, 7.927, -16.891], [1.767, 3.869, -16.865], [-0.279, 10.006, -16.766], [-2.19, 5.981, -16.63], [-1.917, 1.654, -15.47], [2.315, 6.046, -15.377], [-4.109, 7.309, -15.19], [-6.84, 5.719, -15.164], [-2.484, 10.551, -15.18], [-0.41, 4.431, -15.155], [-1.003, 7.889, -15.117], [-3.526, 4.145, -15.108], [2.38, 7.903, -13.502], [-7.273, 4.019, -12.986], [-4.749, 4.022, -12.71], [0.075, 7.99, -12.67], [-4.768, 8.025, -12.673], [0.664, 4.052, -12.664], [-3.965, 10.114, -11.507], [0.158, 1.922, -11.471], [-4.048, 2.053, -11.379], [-4.114, 6.019, -11.367], [0.038, 5.984, -11.277], [-1.936, 2.028, -10.08], [-2.051, 5.989, -9.991], [-2.028, 9.971, -9.947], [2.094, 6.106, -9.941], [-6.026, 6.006, -9.842], [-2.003, 3.989, -8.567], [2.026, 8.104, -8.543], [-2.023, 7.979, -8.526], [-6.04, 3.96, -8.507], [2.034, 4.061, -8.525], [0.008, 8.029, -7.126], [0.004, 4.038, -7.128], [-4.009, 3.983, -7.12], [4.006, 8.038, -7.085], [-4.009, 8.021, -7.086], [-0.0, 10.022, -5.682], [-4.012, 6.0, -5.687], [-4.016, 10.036, -5.674], [0.004, 2.029, -5.686], [-0.001, 6.029, -5.687], [2.007, 6.02, -4.257], [-2.007, 2.007, -4.257], [-2.007, 6.02, -4.257], [-2.007, 10.033, -4.257], [-6.02, 6.02, -4.257], [2.007, 8.027, -2.838], [-2.007, 4.013, -2.838], [-2.007, 8.027, -2.838], [-6.02, 4.013, -2.838], [-6.02, 8.027, -2.838], [-4.013, 8.027, -1.419], [0.0, 0.0, -1.419], [0.0, 4.013, -1.419], [0.0, 8.027, -1.419], [-4.013, 4.013, -1.419], [-4.013, 10.033, 0.0], [0.0, 2.007, 0.0], [0.0, 6.02, 0.0], [0.0, 10.033, 0.0], [-4.013, 6.02, 0.0], [-2.007, 6.02, 1.419], [-2.007, 10.033, 1.419], [-6.02, 6.02, 1.419], [2.007, 6.02, 1.419], [-2.007, 2.007, 1.419], [-2.007, 8.027, 2.838], [-6.02, 4.013, 2.838], [-6.02, 8.027, 2.838], [2.007, 8.027, 2.838], [-2.007, 4.013, 2.838], [0.0, 4.013, 4.257], [0.0, 8.027, 4.257], [-4.013, 4.013, 4.257], [-4.013, 8.027, 4.257], [0.0, 0.0, 4.257], [-0.004, 6.032, 5.696], [0.002, 10.036, 5.694], [-4.013, 6.002, 5.694], [-4.015, 10.031, 5.671], [-0.015, 2.01, 5.67], [-6.045, 5.966, 7.088], [2.02, 6.063, 7.101], [-2.025, 9.984, 7.106], [-2.001, 2.08, 7.122], [-2.008, 5.993, 7.143], [1.99, 4.0, 8.424], [2.08, 8.108, 8.52], [-6.051, 3.949, 8.528], [-2.061, 7.991, 8.57], [-1.948, 4.032, 8.658], [0.027, 7.986, 9.86], [-4.124, 8.019, 9.947], [-4.059, 4.054, 9.961], [0.145, 3.918, 10.053], [0.032, 0.072, 10.087], [0.653, 6.05, 11.245], [-4.782, 10.023, 11.256], [0.064, 9.995, 11.254], [-4.768, 6.025, 11.291], [0.737, 2.0, 11.565], [-1.647, 1.881, 12.096], [-3.551, 6.131, 13.701], [-1.021, 9.882, 13.698], [-0.418, 6.423, 13.745], [-6.506, 4.53, 13.761], [1.177, 3.689, 13.755], [-4.12, 9.292, 13.771], [2.311, 8.041, 13.962], [-1.917, 3.655, 14.073], [-2.192, 7.967, 15.209], [-4.309, 3.971, 15.345], [1.758, 5.862, 15.452], [-0.236, 1.892, 15.496], [-3.226, 5.966, 16.941], [-1.255, 9.93, 16.945], [-0.284, 6.95, 16.972], [-4.194, 8.888, 16.961], [-6.244, 4.902, 17.029], [-2.321, 2.911, 17.04], [0.732, 3.927, 17.056], [2.765, 7.888, 17.066], [-1.279, 4.926, 18.622], [-5.251, 6.926, 18.621], [0.73, 8.913, 18.643], [-3.242, 10.921, 18.63], [-0.275, 6.915, 20.238], [-4.262, 8.922, 20.242], [-2.246, 2.9, 20.236], [-6.268, 4.928, 20.247], [-3.259, 5.9, 20.25], [0.732, 3.918, 20.248], [-1.257, 9.931, 20.262], [2.767, 7.923, 20.259], [-0.236, 1.887, 21.865], [-4.28, 3.909, 21.868], [1.769, 5.916, 21.856], [-2.284, 7.933, 21.876]]}}], "notes_on_the_results": {"notes": ["the chemical potentials given are in the middle of the range that the two crystals allow; the search could add or remove atoms at those, as if from a reservoir, and the interface energy includes what that gained; had the two crystals been their only source, with pure elements left over, the same cells would give about 1.0 J/m², or less if those elements reacted in turn", "at hole barriers under 0.02 eV the Fermi level is inside r²SCAN's own valence band, whose holes may hold the barrier up"]}, "run_times": ["structure search with the learned potential PET-MAD, 2 runs (148 to 156 atoms): 619 to 743 s each on 16 vCPUs (AMD EPYC).", "r²SCAN relaxation in our DFT code, 2 runs (148 to 156 atoms): 216 to 240 s each on 16 vCPUs (AMD EPYC, Intel Xeon).", "r²SCAN single point in our DFT code (156 atoms): 207 s on 60 vCPUs (AMD EPYC).", "r²SCAN single point in our DFT code (148 atoms): 274 s on 60 vCPUs (AMD EPYC)."]}